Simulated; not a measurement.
{"formula": "Hg2TeBr3", "space_group": "P2_1/c", "property": "band gap under pressure", "method": {"name": "r²SCAN+rVV10, from cells of slightly less and more volume with the shape and atoms relaxed, at 0 K", "program": "dft", "known_error": "In our tests of r²SCAN on nine mostly stiff crystals without moments, the gap's dE/d ln V was on average 1.0 eV from the measured one and its dE/dP 7 meV per GPa, though a soft crystal's error per GPa can be many times that."}, "notes": ["Its molecules, chains or layers are only weakly bound to one another, so the modulus, and any slope per GPa, is rough.", "The slopes leave out spin–orbit coupling, which can change them.", "The remaining notes are on the crystal's structure and ground state.", "The gap of a halide in r²SCAN+rVV10 is typically 25 to 35% too narrow, by our tests."], "caution": "Some of these results are doubtful; see the notes after them.", "values": {"gap_slope_with_pressure_meV_per_GPa": -50.3, "gap_slope_with_log_volume_eV": 1.01, "least_direct_gap_slope_with_log_volume_eV": 0.17, "hydrostatic_bulk_modulus_GPa": 20.1}, "structure": {"cell": {"a": 7.517, "b": 10.004, "c": 11.576, "beta": 122.09}, "sites": [["Hg", "4e", -0.0381, 0.1884, 0.0274], ["Hg", "4e", 0.4683, 0.065, 0.6542], ["Te", "4e", 0.0891, 0.0632, 0.6273], ["Br", "4e", 0.2356, 0.7438, 0.7632], ["Br", "4e", 0.2656, 0.021, 0.0142], ["Br", "4e", 0.3488, 0.1539, 0.3675]], "relaxed_in": "r²SCAN+rVV10", "starting_structure": "a calculated one from the Materials Project"}, "ground_state": {"method": "r²SCAN+rVV10", "program": "dft", "energy_above_hull_meV_per_atom": 0, "band_gap_eV": 2.11, "band_gap_with_spin_orbit_eV": 2.06, "magnetic_order": "none"}, "notes_on_the_results": {"notes": ["With 2% less and more volume (steps of 0.02 in ln V), and the shape and atoms relaxed, the pressure changes by +0.43 and −0.37 GPa, which is a bulk modulus of 20.1 GPa. Each 1% of volume changes a by 0.41%, b by 0.12% and c by 0.66%, and the angles too.", "The r²SCAN+rVV10 gap changes by −21 meV when squeezed and by +20 meV when stretched, so dE/d ln V is 1.01 eV and dE/dP is −50.3 meV per GPa.", "The least direct gap changes by −2 meV when squeezed and by +5 meV when stretched, so its dE/d ln V is 0.17 eV and its dE/dP is −8.6 meV per GPa. The two sides differ, so that slope is rough.", "A slope of under 1 eV in the volume is within the method's error, so even its sign is unsure.", "The remaining notes are on the crystal's structure and ground state.", "The crystal's relaxation moved far from the starting structure."]}, "run_times": {"this_property": ["r²SCAN+rVV10 relaxation in a fixed cell, 9 runs (24 atoms, 60 k-points): from 32 s (1 step) to 1.8 min (6 steps) on 16 vCPUs, summing to 8.1 min.", "r²SCAN+rVV10 single point with band energies, 3 runs (24 atoms, 12 k-points): from 21 s to 32 s (both of those: bands at 60 k-points) on 16 vCPUs, summing to 78 s.", "Together these used 2.5 vCPU-hours."]}}